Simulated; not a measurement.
{"formula": "CmSeCl", "space_group": "Pnma", "property": "band gap", "method": {"name": "HSE06, without phonons or spin–orbit coupling, but for the values that name the coupling", "program": "dft", "known_error": "We have no test on such magnets, and in our tests on four magnetic dioxides of actinides HSE06 missed the measured gap by 0.3 eV on average."}, "notes": ["Whether the gap is direct is judged in the zone of the magnetic cell, which is twice as large as the crystal's primitive cell and folds its bands.", "That is with the moments along c, and is only an estimate, since a magnet's band edges may be other states in the two methods.", "The remaining notes are on the crystal's structure and ground state.", "Nearly all the compounds of Cm from which the hull is built are copies of like elements' compounds, so a missing competing phase is likelier than usual.", "r²SCAN can choose the wrong magnetic order, or give one to a crystal that really has none."], "caution": "The crystal's structure or ground state is in some doubt; see the notes after the results.", "values": {"band_gap_eV": 2.21, "gap_type": "direct", "least_direct_gap_eV": 2.21, "band_gap_with_spin_orbit_eV": 2.09}, "structure": {"cell": {"a": 7.493, "b": 4.221, "c": 8.955}, "sites": [["Cm", "4c", 0.2414, 0.25, 0.1337], ["Se", "4c", 0.0398, 0.25, 0.8311], ["Cl", "4c", 0.1367, 0.25, 0.4406]], "relaxed_in": "r²SCAN", "starting_structure": "a guess, made by putting other elements into another crystal's structure, with its cell estimated from like compounds, by learned potentials and a fit to DFT's volumes"}, "ground_state": {"method": "r²SCAN", "program": "dft", "energy_above_hull_meV_per_atom": 29, "band_gap_eV": 1.76, "band_gap_with_spin_orbit_eV": 1.64, "magnetic_order": "antiferromagnetic"}, "notes_on_the_results": {"notes": ["The gap with spin–orbit coupling is HSE06's, less the 0.12 eV that the coupling takes from the gap in r²SCAN on this structure.", "The remaining notes are on the crystal's structure and ground state.", "Another structure of this formula, one built by analogy with a form of NdSeCl, in space group Pnma too but with its atoms arranged differently, lies 28 meV per atom below the crystal.", "The ground state's band edges weren't searched for again with spin–orbit coupling, so its gap with that may be too wide."]}, "run_times": {"this_property": ["HSE06 single point with band energies (24 atoms, 3×3×3 k-mesh, bands at 7 k-points, spin-polarised): 17 min on 32 vCPUs (Intel Xeon).", "PBEsol+U single point (24 atoms, 4 k-points, spin-polarised): 31 s on 4 vCPUs (Intel Xeon).", "HSE06 single point (24 atoms, 3×3×3 k-mesh, spin-polarised): 6.6 min on 32 vCPUs (Intel Xeon).", "Together these used 13 vCPU-hours."]}}